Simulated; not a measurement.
{"formula": "Ga7AlO12", "space_group": "P-1", "property": "point defect", "of": {"defect": "Cl on O's site", "site": ["O", "2i", 0.197, 0.4721, 0.6954]}, "method": {"name": "HSE06 supercell at one k-point, with the atoms held where r²SCAN left them after a search in PBEsol, and corrected for its size", "program": "VASP 6.6.1, with our DFT code for the band gap and the permittivities, and pydefect 0.10.1 for the correction", "known_error": "Twenty donors' levels were 0.13 eV from measured ones on average, but the eight deeper than 0.1 eV were 0.3 off and the worst 1.2."}, "notes": ["Only the nearest neighbours are listed, so longer bonds may be left out.", "The remaining notes are on the crystal's structure and ground state.", "The gap in r²SCAN is typically 20 to 30% too narrow, by our tests."], "caution": "Some of these results are doubtful; see the notes after them.", "values": {"host_band_gap_eV": 4.38, "stable_charges": [1, 0], "transition_levels": [{"charges": "+1/0", "above_valence_band_eV": 4.34, "below_conduction_band_eV": 0.04, "kind": "shallow donor"}]}, "structure": {"cell": {"a": 7.48, "b": 7.593, "c": 8.363, "alpha": 72.73, "beta": 75.3, "gamma": 67.4}, "sites": [["Ga", "2i", 0.0273, 0.291, 0.2881], ["Ga", "2i", 0.0935, 0.0899, 0.7048], ["Ga", "2i", 0.1635, 0.6586, 0.0444], ["Ga", "2i", 0.2259, 0.4576, 0.4614], ["Ga", "2i", 0.2768, 0.0415, 0.0368], ["Ga", "2i", 0.3427, 0.8434, 0.4545], ["Ga", "2i", 0.4102, 0.4113, 0.7969], ["Al", "2i", 0.4709, 0.21, 0.2102], ["O", "2i", 0.0376, 0.3103, 0.5267], ["O", "2i", 0.0516, 0.276, 0.0557], ["O", "2i", 0.1235, 0.8831, 0.618], ["O", "2i", 0.1249, 0.8677, 0.1315], ["O", "2i", 0.197, 0.4721, 0.6954], ["O", "2i", 0.2207, 0.4358, 0.2195], ["O", "2i", 0.2924, 0.0622, 0.2753], ["O", "2i", 0.3099, 0.0189, 0.8047], ["O", "2i", 0.3752, 0.6338, 0.3697], ["O", "2i", 0.3802, 0.6229, 0.878], ["O", "2i", 0.4496, 0.2231, 0.4359], ["O", "2i", 0.4619, 0.1936, 0.9779]], "relaxed_in": "r²SCAN", "starting_structure": "an ordered model of a disordered alloy, made by putting other elements into a structure from the Materials Project or the Crystallography Open Database and relaxing it with the learned potential PET-OMat"}, "ground_state": {"method": "r²SCAN", "program": "our DFT code", "energy_above_hull_meV_per_atom": 2, "magnetic_order": "none"}, "notes_on_the_results": {"notes": ["Charges from +1 to −1 were calculated, in a supercell of 120 atoms whose images lie 9.7 Å apart. There, at one mean-value k-point, away from Γ, VASP relaxed ten defect structures with PBEsol, and then, with r²SCAN, the best at each charge that the defect held. A relaxation stops, often at its first step in the second functional, once it is predicted to gain under 4 meV more in the first or 8 meV in the second, and that gain is counted. One that runs out of steps may have up to 50 meV left. The size correction (after Kumagai and Oba) uses a static permittivity of 9.6 to 12.1 by axis. Of three sites it is on the one that is lowest at a charge of +1, by 0.13 and 0.70 eV in PBEsol. Its other charges were started only there, and on another site its levels may differ. Of the twelve sites that O has, only three were calculated.", "VASP then ran HSE06 on two of the defect's structures and on the perfect cell, with the atoms held. Those are the states that were stable in r²SCAN or might become so, and the hybrid hasn't tested any other charge. The valence-band top is the perfect cell's highest level, moved by r²SCAN's step from its k-point to the true top, and the gap of 4.4 eV is HSE06's by our DFT code.", "As the Fermi level rises through the gap, the defect's charge goes from +1 to 0. (+1/0) is shallow: no deeper state of its electron was found, and a hydrogen-like model with a calculated band mass of 0.28 free-electron masses binds it by roughly 0.035 eV. No negative state was found to be stable in the gap.", "Counting from the valence-band top, the study from r²SCAN's energies, in the same gap, has (+1/0) shallow, about 0.035 eV from the conduction-band bottom by a hydrogen-like model.", "At a charge of +1, it has 3 Ga at 2.32 to 2.38 Å and 1 O at 2.82 Å, where O had 3 Ga at 1.83 to 1.94 Å, and lies 0.4 Å off the site.", "In HSE06 some of the charge is in a band at a charge of 0, so that state is left out.", "At a charge of −1 the extra electrons spread widely from each of the search's usual starting structures that settled in PBEsol, whose conduction band lies too low. So four distorted starting structures were relaxed again at a k-point where that band lies 1.10 eV higher. None gave a settled structure with those electrons localised in the gap. A DX centre isn't ruled out.", "These further numbers aren't settled. A state at a charge of 0 isn't counted, since some of the charge is in a band. If it is counted, then by HSE06's own states, at +1 and 0, (+1/0) lies 0.42 eV inside the conduction band. The energy of so spread an electron depends on the cell. At its one k-point, the perfect crystal's lowest empty level lies 0.62 eV above the conduction-band bottom, and the electron gains up to 0.11 eV by exchange with itself.", "A shallow level's depth isn't the hybrid's own, since the model takes its mass and permittivity from the study in r²SCAN. HSE06 often makes so wide a gap too narrow, by a few tenths of an eV or, in the widest, by over 2 eV, so levels may lie further from one edge or both than is given, and one just inside the true gap may be missed."]}, "run_times": {"this_property": ["Our DFT code, r²SCAN single point (40 atoms, 3×3×3 k-mesh): 16 s on 4 vCPUs (AMD EPYC 9R45).", "Our DFT code, HSE06 single point with band energies (40 atoms, 18 k-points, bands at 1 k-point): 4.1 min on 16 vCPUs (AMD EPYC).", "Our DFT code, r²SCAN single point with band energies (40 atoms, 48 k-points, bands at 4 k-points): 19 s on 16 vCPUs (AMD EPYC).", "Our DFT code, r²SCAN DFPT Γ-point phonons, permittivity and Born charges with their ground state (40 atoms, 3×3×3 k-mesh, further k-points of its own for the field's response): 4.3 min on 16 vCPUs (AMD EPYC).", "pydefect, finite-size charge corrections, 10 runs: 2 to 3 s each on 4 vCPUs, summing to 21 s.", "Its runs, timed or not, include those on the perfect crystal, and the semilocal search for the defect's structures."]}}